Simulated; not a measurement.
{"formula": "CdS", "space_group": "P6_3mc", "property": "the elastic constants, and the bulk, shear and Young's moduli", "method": {"name": "small strains, starting from the crystal as relaxed in vdW-DF-cx", "program": "VASP 6.6.1", "run_in": "vdW-DF-cx", "as_run": ["VASP strained the relaxed crystal, in vdW-DF-cx."], "in_general": "The cell is strained slightly along each independent direction, its atoms are relaxed, and the elastic constants are read from the stresses, in the ground state's own method and magnetic order. The moduli are Hill's means for a dense polycrystal at 0 K. They say how a perfect crystal gives at first, and nothing of when it yields or breaks. Our DFT code, VASP or ABINIT gives the forces and stresses, and our own scripts fit the constants to them. Outside our DFT code they also relax the atoms, and they correct VASP's stress for its cutoff."}, "notes": ["VASP strained the relaxed crystal, in vdW-DF-cx."], "values": {"bulk_modulus_in_GPa": 60, "shear_modulus_in_GPa": 15, "Young's_modulus_in_GPa": 42}, "structure": {"cell": {"a": 4.137, "c": 6.733}, "sites": [["Cd", "2b", "1/3", "2/3", 0], ["S", "2b", "1/3", "2/3", 0.3763]], "relaxed_in": "vdW-DF-cx", "starting_structure": "a measured one from the Crystallography Open Database"}, "notes_on_the_results": {"notes": ["Elastic constants in GPa (atoms relaxed under strains of about 1%, x along a and y in the plane of a and b): C₁₁ = 81.2, C₁₂ = 52.1, C₁₃ = 44.8, C₃₃ = 90.8, C₄₄ = 13.3.", "A polycrystal, by Hill's mean: bulk modulus 59.6 GPa, shear modulus 15.4 GPa, Young's modulus 42.4 GPa, Poisson's ratio 0.38."]}, "run_times": {"this_calculation": ["The learned potential PET-OMat, finite-difference Hessian to precondition DFT's relaxation, 5 runs (4 atoms): 10 to 11 s each on 4 vCPUs (AMD EPYC), summing to 51 s.", "VASP, vdW-DF-cx relaxation in a fixed cell for the elastic constants, 5 runs (4 atoms, 245 k-points): from 34 s (2 steps) to 2.0 min (3 steps) on 16 vCPUs, summing to 5.1 min.", "Together these used 84 vCPU-minutes."]}}